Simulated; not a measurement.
{"formula": "LaPdSb2", "space_group": "P4/nmm", "property": "electron–phonon coupling and superconductivity", "method": {"name": "Harmonic phonons and their coupling to the electrons by linear response in r²SCAN, without spin–orbit coupling, and then the isotropic Eliashberg equations, with an assumed μ* of 0.13, the conventional value (arXiv:cond-mat/9604124), which we take at the phonons' root mean square energy", "program": "dft", "known_error": "In our tests on 39 superconductors it gave 0.3 to 5.5 times the measured transition temperature, and typically 1.3 times, on 20 its λ was typically 1.5 times the value inferred from experiment, and a few metals that hardly superconduct, or don't, got transitions of up to 12 K."}, "notes": ["The mesh of phonons stands for a supercell 13 Å wide. The electrons' smearing of 0.4 eV, with which the phonons were calculated, can hide a weak charge-density wave. For the sums over the Fermi surface, the phonons and their coupling were interpolated onto a much denser mesh.", "Our own script gets the gap at 0 K, which is Δ and not 2Δ, from the isotropic transition by Mitrović's fit, the coherence length from that gap, and the penetration depth from λ and the plasma energy, as means over directions for a crystal without defects."], "caution": "Some of these results are doubtful; see the notes after them.", "structure": {"origin_choice": 2, "cell": {"a": 4.502, "c": 10.105}, "sites": [["La", "2c", 0.25, 0.25, 0.2492], ["Pd", "2a", 0.75, 0.25, 0], ["Sb", "2b", 0.75, 0.25, 0.5], ["Sb", "2c", 0.25, 0.25, 0.8557]], "relaxed_in": "r²SCAN+rVV10", "starting_structure": "a calculated one from the Materials Project"}, "values": {"electron_phonon_coupling_lambda": 1.58, "lambda_by_the_element_that_moves": {"La": 0.21, "Pd": 0.65, "Sb": 0.72}, "three_lowest_branches_share_of_lambda_percent": 63, "most_strongly_coupled_share_of_the_zone_that_gives_half_of_lambda_percent": 32, "superconducting_temperature_K": 6.8, "superconducting_temperature_at_other_mu_star_K": {"0.10": 7.7, "0.16": 5.9}, "superconducting_temperature_anisotropic_K": 7.1, "superconducting_temperature_by_mcmillans_formula_K": 6.4, "superconducting_temperature_by_allen_and_dynes_formula_K": 7.3, "superconducting_gap_meV": 1.3, "gap_spread_percent": 55, "london_penetration_depth_nm": 85, "coherence_length_nm": 28, "sommerfeld_coefficient_with_phonon_enhancement_mJ_per_K2_per_mol_of_formula_units": 18, "states_of_both_spins_at_fermi_level_per_eV_per_atom": 0.74, "plasma_energy_eV": 3.7, "root_mean_square_fermi_speed_1e6_m_per_s": 0.43, "coupling_weighted_logarithmic_mean_phonon_energy_meV": 5.1, "coupling_weighted_root_mean_square_phonon_energy_meV": 8.2, "lambda_times_mean_square_phonon_energy_meV2": 110, "phonon_energy_below_which_half_of_lambda_lies_meV": 4.0, "highest_phonon_energy_meV": 21}, "ground_state": {"method": "r²SCAN+rVV10", "program": "dft", "energy_above_hull_meV_per_atom": 10, "magnetic_order": "none"}, "notes_on_the_results": {"notes": ["The values aren't for the structure given, but for the one to which it relaxes again in r²SCAN without dispersion forces, where its volume is 1.7% larger.", "The density of states is averaged over much less than 0.1 eV, and a mean over that range differs from it.", "The anisotropic transition temperature is from equations that let the gap vary over the Fermi surface, and follow the density of states away from the Fermi level. At a quarter of that temperature, the middle 90% of the states at the Fermi level have gaps of 0.87 to 1.61 meV, a spread of 55% of their mean.", "With an eighth of the points on the mesh for the Fermi surface, λ comes out within 1%, and the transition within 0.1 K. The full mesh's density of states is within 3% of the converged one. The phonons' own mesh wasn't refined. At q = (0, 0, 0.5), q = (0.5, 0, 0.5) and q = (0.5, 0.5, 0.5) in the reciprocal axes of the cell that is given, where a distortion would double the primitive cell, the phonons are merely interpolated, so an instability there could be missed.", "Its λ is over 1.3, and one so large is often overstated. In our test, three compounds with one got about two to four times the λ that measurements give. Spin fluctuations are left out, and if they are strong here they would lower the transition, or remove it."]}, "run_times": {"this_property": ["r²SCAN single point, 2 runs (8 atoms): 8 s (75 k-points) and 19 s (432 k-points) on 4 vCPUs (AMD EPYC).", "r²SCAN relaxation (8 atoms, 192 k-points, 5 steps): 22 s on 4 vCPUs (AMD EPYC).", "r²SCAN relaxation (8 atoms, 432 k-points, 4 steps): 10 s on 16 vCPUs (AMD EPYC).", "r²SCAN DFPT electron–phonon coupling with its ground state, Boltzmann resistivity and Eliashberg equations (8 atoms, 216 k-points, 8-point q-mesh, 4,096-point fine k- and q-mesh): 17 min on 60 vCPUs (Intel Xeon).", "Together these used 17 vCPU-hours."]}}